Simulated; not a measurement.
{"formula": "Ag2CuAl", "space_group": "P4mm", "property": "relaxed structure and formation energy", "method": {"name": "r²SCAN", "program": "dft", "known_error": "On alloys and other crystals with few anions or none in our tests, it missed measured formation enthalpies by 0.05 eV per atom and volumes by 1.5% on average. Its competing phases and elements may have used any of our builds. Put on one zero, their energies agreed within 0.13 meV per atom in nine of ten, but about one magnetic run in fifty ended in another state."}, "notes": ["The hull is built from a list of measured and predicted phases of these elements, in the same method. Most of those were relaxed by a learned potential and then loosely by DFT, which in a few left the potential's cell as it was.", "In our tests the cohesive energies of 22 transition metals missed by 0.4 eV per atom on average, and a compound carries its elements' errors in proportion.", "The states at the Fermi level are averaged over about 0.1 eV.", "A label such as Ag1 counts that element's sites, in the structure's order.", "The formation energy is relative to fcc Ag, fcc Cu and fcc Al."], "structure": {"cell": {"a": 2.992, "c": 6.763}, "sites": [["Ag", "1a", 0, 0, 0], ["Ag", "1b", 0.5, 0.5, 0.2943], ["Cu", "1a", 0, 0, 0.5421], ["Al", "1b", 0.5, 0.5, 0.7403]], "relaxed_in": "r²SCAN", "before_relaxation": {"source": "a calculated one from the Alexandria database", "space_group": "P4mm", "cell": {"a": 3.075, "c": 6.643}, "sites": [["Ag", "1a", 0, 0, 0], ["Ag", "1b", 0.5, 0.5, 0.2962], ["Cu", "1a", 0, 0, 0.5456], ["Al", "1b", 0.5, 0.5, 0.7422]]}}, "values": {"formation_energy_eV_per_atom": -0.057, "energy_above_hull_meV_per_atom": 69, "cohesive_energy_eV_per_atom": 3.36, "band_gap_eV": 0.0, "states_at_fermi_level_per_eV_per_atom": 0.24, "unenhanced_sommerfeld_coefficient_mJ_per_K2_per_mol_of_atoms": 0.57, "density_g_per_cm3": 8.4, "volume_Å3_per_atom": 15.14, "magnetic_order": "none", "dimensions_of_bonding": 3, "is_polar": true, "nearest_neighbours_Å": {"Cu–Al": 2.5, "Ag–Cu": 2.7, "Ag–Al": 2.75}, "neighbours": {"Ag1": "4 Al at 2.75 Å, 8 Ag (4 at 2.90 and 4 at 2.99 Å) and 1 Cu at 3.10 Å", "Ag2": "4 Cu at 2.70 Å, 8 Ag (4 at 2.90 and 4 at 2.99 Å) and 1 Al at 3.02 Å", "Cu": "4 Al at 2.50 Å, 5 Ag (4 at 2.70 and 1 at 3.10 Å) and 4 Cu at 2.99 Å", "Al": "4 Cu at 2.50 Å, 5 Ag (4 at 2.75 and 1 at 3.02 Å) and 4 Al at 2.99 Å"}, "lowest_mixture_of_other_formulas": [{"formula": "Ag4Al", "space_group": "P2_13", "share_of_atoms": 0.625, "formation_energy_eV_per_atom": -0.062, "structure_is_by_analogy": true}, {"formula": "Cu9Al4", "space_group": "P-43m", "share_of_atoms": 0.325, "formation_energy_eV_per_atom": -0.23, "structure_is_from": "the Materials Project"}, {"formula": "CuAl", "space_group": "C2/m", "share_of_atoms": 0.05, "formation_energy_eV_per_atom": -0.238, "structure_is_from": "the Materials Project"}], "energy_above_that_mixture_meV_per_atom": 69}, "notes_on_the_results": {"notes": ["DFT reaches this structure both by itself and after a learned potential has taken the relaxation's first steps. No distortion of lower symmetry was looked for, except any that an order of spins or orbitals brings, so the crystal may be unstable against one.", "Another structure of this formula, one built by analogy with a form of Au₂CuAl, in space group Fm-3m, lies 45 meV per atom above the crystal.", "No lower state came from starting with parallel spins."]}, "run_times": {"relaxation_and_ground_state": ["The learned potential PET-MAD, first guess at the structure, which DFT may not use (4 atoms): 10 s on 4 vCPUs (AMD EPYC).", "r²SCAN single point, 5 runs (4 atoms): from 6 s to 11 s (both of those: 512 k-points, spin-polarised, light settings) on 4 vCPUs (AMD EPYC), summing to 39 s.", "r²SCAN relaxation, 3 runs (4 atoms): from 10 s (216 k-points, 6 steps) to 19 s (600 k-points, 6 steps) on 4 vCPUs (AMD EPYC), summing to 42 s.", "r²SCAN relaxation (4 atoms, 3,388 k-points, 7 steps): 15 s on 16 vCPUs (AMD EPYC).", "r²SCAN single point with band energies (4 atoms, 648 k-points, bands at 325 k-points): 8 s on 4 vCPUs (AMD EPYC).", "Together these used 11 vCPU-minutes."]}}